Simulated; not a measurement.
{"formula": "CrAu3", "space_group": "P6_3/mmc", "property": "magnetic ground state among collinear orders", "method": {"name": "r²SCAN", "program": "dft", "known_error": "On metals of V to Ni other than oxides and halides in our tests, it told rightly whether a magnet has a net moment or is an antiferromagnet in 82 of 96, made strong magnets' net moments 14% too large on average, and gave moments to 13 of 22 that have no magnetic order. Its competing phases and elements may have used any of our builds. Put on one zero, their energies agreed within 0.13 meV per atom in nine of ten, but about one magnetic run in fifty ended in another state."}, "notes": ["The moments are spins alone, and a site's is that within a sphere whose radius is about 0.4 of its atom's shortest bond.", "The values with spin–orbit coupling rest on a further run, with no atom moved and the spins started along c. All the others leave it out.", "r²SCAN puts the magnetic metals Cr, Fe and Co too low in energy beside many of their compounds, so one that has been made can seem unstable, most of all where that element is among its competing phases.", "Plain r²SCAN's moments in the antiferromagnetic metals that we tested were about right where the measured ones are large, but 1 to 2 μB too high where those are about 2 μB or less. Plain r²SCAN also gives moments, small or large, to many metals that have no magnetic order."], "caution": "Some of these results are doubtful; see the notes after them.", "values": {"magnetic_order": "antiferromagnetic", "kind_of_order_is_decided_in_this_method": true, "net_moment_μB_per_formula_unit": 0.0, "site_moments_μB": {"Cr": [3.86, -3.86], "Au": [0.05, -0.05]}, "with_spin_orbit": {"sizes_of_spin_moments_μB": {"Cr": 3.84}}, "without_it_on_the_same_k_points": {"sizes_of_spin_moments_μB": {"Cr": 3.86}}, "list_of_orders": [{"order": "the ground state's order (spins opposed in half of the Cr–Cr pairs at 4.09 Å and none at 5.75 Å)", "energy_meV_per_magnetic_atom": -66}, {"order": "spins opposed in all of the Cr–Cr pairs at 4.09 Å and none at 5.75 Å", "energy_meV_per_magnetic_atom": -10.3}, {"order": "spins opposed in half of the Cr–Cr pairs at 4.09 Å and 2/3 at 5.75 Å", "energy_meV_per_magnetic_atom": -3.9}, {"order": "parallel spins", "energy_meV_per_magnetic_atom": 0}]}, "structure": {"cell": {"a": 5.758, "c": 4.755}, "sites": [["Cr", "2c", "1/3", "2/3", 0.25], ["Au", "6h", 0.8314, 0.6628, 0.25]], "relaxed_in": "r²SCAN", "starting_structure": "a calculated one from the Alexandria database"}, "ground_state": {"method": "r²SCAN", "program": "dft", "energy_above_hull_meV_per_atom": 15}, "notes_on_the_results": {"notes": ["By their coarse meshes of k-points, the list's energies can be several meV off.", "Another structure of this formula, one from Alexandria in space group I4/mmm, lies 10 meV per atom below the crystal.", "Spins are opposed in half of the Cr–Cr pairs at 4.09 Å and in all at 4.75 Å. The spins form (001) layers 2.4 Å apart, two up and two down.", "This is the lowest state found from six collinear starts. The list's distances and energies, per Cr, are from rougher runs with fewer k-points, on the structure relaxed from parallel spins. With the two compared states relaxed and with the full k-points, this state lies 65 meV per Cr below parallel spins. The list leaves out further states, from +17.7 up."]}}